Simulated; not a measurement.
{"formula": "Y3Ni4Ga2", "space_group": "C2/m", "property": "plasma frequency and Fermi velocity", "method": {"name": "r²SCAN", "program": "The DFT code and BoltzTraP2 26.3.1", "known_error": "In our tests on 28 metals, its plasma frequencies missed the measured ones by 13% in the median and were mostly too high, most of all in the magnets Fe and FeSn, at 1.7 and 2.6 times the measured."}, "notes": ["BoltzTraP2 interpolated the bands from 2783 irreducible k-points. The sums over the Fermi surface are at 300 K, without spin–orbit coupling. The plasma frequency is Drude's, unscreened. All electrons are taken to have one mean free path λ, which isn't calculated. Correlations that make electrons heavier are left out."], "structure": {"cell": {"a": 9.705, "b": 4.093, "c": 8.088, "beta": 98.61}, "sites": [["Y", "2a", 0, 0, 0], ["Y", "4i", 0.3759, 0, 0.6198], ["Ni", "4i", 0.0837, 0, 0.6345], ["Ni", "4i", 0.2658, 0, 0.9146], ["Ga", "4i", 0.3204, 0, 0.2178]], "relaxed_in": "r²SCAN", "starting_structure": "a calculated one from the Open Quantum Materials Database"}, "values": {"plasma_frequency_eV": 3.45, "rms_fermi_velocity_1e5_m_per_s": 3.79, "resistivity_times_mean_free_path_1e-16_ohm_m2": 16.9, "lowest_plasma_frequency_eV": 2.54, "highest_plasma_frequency_eV": 4.49, "resistivity_times_mean_free_path_along_best_axis_1e-16_ohm_m2": 10.9, "resistivity_times_mean_free_path_along_worst_axis_1e-16_ohm_m2": 28.4}, "ground_state": {"method": "r²SCAN", "program": "dft", "energy_above_hull_meV_per_atom": 9, "magnetic_order": "none"}, "notes_on_the_results": {"notes": ["The plasma frequency is 4.49 eV along b, 3.02 at 8° from c and 2.54 at 8° from the normal to the bc plane, with a root mean square of 3.45. On their own k-mesh, these sums have 0.56 states per eV and atom at the Fermi level.", "The resistivity times λ is 10.9 × 10⁻¹⁶ Ω m² along b, 19.7 at 14° from c and 28.4 at 14° from the normal to the bc plane, with a harmonic mean of 16.9."]}, "run_times": {"this_property": ["r²SCAN single point with band energies, 9 runs (9 atoms, 300 k-points): from 11 s (bands at 134 k-points) to 22 s (bands at 927 k-points) on 16 vCPUs (AMD EPYC), summing to 2.6 min.", "BoltzTraP2, band interpolation and Boltzmann transport, 4 runs (9 atoms, 7 bands): from 4 s (134 irreducible k-points) to 47 s (2,783 irreducible k-points) on 4 vCPUs (Intel Xeon), summing to 63 s.", "Together these used 46 vCPU-minutes."]}}